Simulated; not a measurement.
{"material": "amorphous Ti₃₉Ga₃₁Nb₂₀Al₁₀ oxide", "family": "optical oxide films and glasses", "design": {"base": "Ti", "second": "Al", "second_percent": 10, "third": "Nb", "third_percent": 20, "fourth": "Ga", "fourth_percent": 31}, "nominal_atomic_percent": {"Al": 3.45, "Ga": 10.71, "Nb": 6.91, "O": 65.46, "Ti": 13.47}, "method": "The learned potential PET-MAD-S 1.6 cooled 6 melts of about 101 atoms (starting temperature 3000 to 3400 K) at 65 to 75 K/ps, with its pressure corrected to DFT's, to 45% of their starting temperature, and then to 300 K in a few ps. r²SCAN+rVV10 then relaxed each glass's atoms and volume at 0 K. Springs kept the hot anions from pairing. So fast a quench leaves more disorder than a real glass has, and the composition may really crystallise or unmix. VASP then calculated the cells in r²SCAN+rVV10 at one k-point, without spin. A cell counts as relaxed if no force is over 0.15 eV/Å. A learned potential proposes how the ions follow a strain or a field, and directions in which it slides are pinned. That can leave one cell's modulus a fifth too high. The moduli are Voigt's averages, an upper bound. Neighbours are counted within 1.32 times the cation's usual distance to its three nearest anions, and their means are over the cations. The mean bond length averages each kind of bond's median. The formation energy is from the elements' crystals and molecules, whose runs had their own cutoff and k-meshes, with no correction. The electrons' responses are plain r²SCAN's. The spectrum is of independent electrons on a finer mesh, with the empty bands raised by HSE06's shift. Tauc's line is fitted where α is 30,000 to 200,000 per cm, and no gap is given where it ends well below the cells' lowest transitions. The index is at 633 nm, from ε∞ in a finite field, with that spectrum's dispersion.", "check_against_measurements": {"summary": "Against measurements on dense films and bulk glasses of oxides and oxynitrides, this method's mean error, and its root-mean-square error in a change, were: density 1% low and 5% (45 cases); Young's modulus 18% low and 21% (29 cases); index 1% high and 3% (34 cases); dielectric constant κ 3% low and 37% (76 cases); Tauc gap 13% low and 23% (31 cases, and 1 with no value). Over amorphous materials of all sorts, they were 1% high and 2% for 50 bond lengths, and 1% high and 13% for 53 coordination numbers. No formation energy or thermal conductivity was compared.", "properties": {"density": {"bar": "met", "least_change_taken_as_resolved": "12%"}, "Young's modulus": {"bar": "missed, with an error in a change of 21% (23% among films), against a bar of 11% and 64% for predicting no change", "least_change_taken_as_resolved": "26%"}, "refractive index": {"bar": "missed, with an error in a change of 4.1% among films, against a bar of 3.5% and 19% for predicting no change", "least_change_taken_as_resolved": "7%"}, "dielectric constant κ": {"bar": "missed, with an error in a change of 37% (45% among films), against a bar of 15% and 90% for predicting no change", "least_change_taken_as_resolved": "57%"}, "Tauc gap": {"bar": "missed, with an error in a change of 23%, against a bar of 9% and 39% for predicting no change", "least_change_taken_as_resolved": "26%"}, "mean bond length": {"bar": "missed, with an error in a change of 2.7% among films, against a bar of 2% and 22% for predicting no change", "least_change_taken_as_resolved": "4%"}, "mean coordination number": {"bar": "missed, with an error in a change of 13% (15% among films), against a bar of 10% and 69% for predicting no change", "least_change_taken_as_resolved": "17%"}}}, "density_g_per_cm3": {"mean": 4.465, "standard_error": 0.054, "cells": 6}, "youngs_modulus_gpa": {"mean": 112.548, "standard_error": 2.972, "cells": 5}, "refractive_index": {"mean": 2.173, "standard_error": 0.026, "cells": 4}, "static_dielectric_constant": {"mean": 19.746, "standard_error": 0.457, "cells": 4}, "tauc_gap_ev": {"mean": 4.115, "standard_error": 0.038, "cells": 4}, "mean_coordination": {"mean": 5.316, "standard_error": 0.055, "cells": 6}, "mean_bond_length_angstrom": {"mean": 1.933, "standard_error": 0.004, "cells": 6}, "formation_energy_ev_per_atom": {"mean": -2.822, "standard_error": 0.009, "cells": 6}, "reuss_lower_bound_on_youngs_modulus_gpa": 101.605, "neighbours": {"Al": {"O": {"number": 4.905, "median_distance_angstrom": 1.828}}, "Ga": {"O": {"number": 4.723, "median_distance_angstrom": 1.899}}, "Nb": {"O": {"number": 6.0, "median_distance_angstrom": 2.0}}, "O": {"Al": {"number": 0.26, "median_distance_angstrom": 1.828}, "Ga": {"number": 0.775, "median_distance_angstrom": 1.899}, "Nb": {"number": 0.636, "median_distance_angstrom": 2.0}, "Ti": {"number": 1.134, "median_distance_angstrom": 1.943}}, "Ti": {"O": {"number": 5.543, "median_distance_angstrom": 1.943}}}, "spectrum": {"note": "Near and below the gap it includes the defect states that so fast a quench leaves.", "photon_energy_ev": [3.1, 3.6, 4.1, 4.6, 5.1, 5.6, 6.1, 6.6, 7.1], "epsilon_2": [0.0, 0.0, 0.019, 0.61, 2.162, 4.09, 5.023, 5.159, 5.097]}, "notes_on_the_results": {"remarks": ["Cell 1 gave no elastic constants. They came out unstable, which this method's noise can cause.", "HSE06's highest filled and lowest empty levels at Γ, which may be a defect's, lie 4.09, 3.89, 4.27, 4.22 eV apart in the cells. It puts the six levels on each side of the gap 1.19 eV further apart, on average, than r²SCAN does.", "Tauc's line is fitted to the cells' mean r²SCAN spectrum of independent electrons, raised by that much, where α is 30,000 to 200,000 cm⁻¹. α first reaches 10,000 cm⁻¹ at 4.30 eV and 100,000 cm⁻¹ at 4.80 eV.", "The cells' own indices are 2.143, 2.165, 2.135, 2.246, and those cells' mean density is 4.485 g/cm³."]}, "run_times": ["melt and quench on the learned potential PET-MAD-S 1.6 (with VASP's single points, to correct its pressure), 6 runs (96 to 104 atoms): 5,961 to 7,660 s each on 4 vCPUs (AMD EPYC).", "r²SCAN+rVV10 relaxation in VASP, 6 runs (96 to 104 atoms): 1,222 to 16,218 s each on 16 vCPUs (AMD EPYC).", "r²SCAN response to a field in VASP, 4 runs (96 to 104 atoms): 1,176 to 3,071 s each on 16 vCPUs (AMD EPYC).", "r²SCAN+rVV10 force constants in VASP, 4 runs (96 to 104 atoms): 815 to 3,652 s each on 16 vCPUs (AMD EPYC).", "r²SCAN+rVV10 elastic constants in VASP, with no result: 7,175 s on 16 vCPUs (AMD EPYC).", "HSE06 levels in VASP, 4 runs (96 to 104 atoms): 238 to 399 s each on 16 vCPUs (AMD EPYC).", "r²SCAN optical spectrum in VASP, 4 runs (96 to 104 atoms): 544 to 1,121 s each on 16 vCPUs (AMD EPYC, Intel Xeon).", "r²SCAN+rVV10 elastic constants in VASP, 5 runs (96 to 104 atoms): 1,735 to 3,147 s each on 16 vCPUs (AMD EPYC)."]}